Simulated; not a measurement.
{"formula": "Ti6VMn2", "space_group": "C2/m", "property": "plasma frequency and Fermi velocity", "method": {"name": "r²SCAN", "program": "The DFT code and BoltzTraP2 26.3.1", "known_error": "In our tests on 28 metals, its plasma frequencies missed the measured ones by 13% in the median and were mostly too high, most of all in the magnets Fe and FeSn, at 1.7 and 2.6 times the measured."}, "notes": ["BoltzTraP2 interpolated the bands from 528 irreducible k-points. The sums over the Fermi surface are at 300 K, without spin–orbit coupling. The plasma frequency is Drude's, unscreened. All electrons are taken to have one mean free path λ, which isn't calculated. Correlations that make electrons heavier are left out.", "These are the figures of the magnetic order that is given, and can change much with that order.", "The remaining notes are on the crystal's structure and ground state.", "r²SCAN can give a metal moments that are too large, or that the real one lacks, and can choose the wrong order."], "values": {"plasma_frequency_eV": 2.72, "rms_fermi_velocity_1e5_m_per_s": 2.12, "resistivity_times_mean_free_path_1e-16_ohm_m2": 15.3, "lowest_plasma_frequency_eV": 1.35, "highest_plasma_frequency_eV": 4.23, "resistivity_times_mean_free_path_along_best_axis_1e-16_ohm_m2": 6.56, "resistivity_times_mean_free_path_along_worst_axis_1e-16_ohm_m2": 50.3}, "structure": {"cell": {"a": 10.237, "b": 3.044, "c": 9.54, "beta": 106.38}, "sites": [["Ti", "4i", 0.0162, 0, 0.3479], ["Ti", "4i", 0.3368, 0, 0.1187], ["Ti", "4i", 0.3088, 0, 0.4083], ["V", "2a", 0, 0, 0], ["Mn", "4i", 0.3509, 0, 0.8062]], "relaxed_in": "r²SCAN", "starting_structure": "a calculated one from the Alexandria database"}, "ground_state": {"method": "r²SCAN", "program": "dft", "energy_above_hull_meV_per_atom": 66, "magnetic_order": "antiferromagnetic"}, "notes_on_the_results": {"notes": ["The plasma frequency is 4.23 eV along b, 1.55 at 4° from [101] and 1.35 at 8° from [10−1], with a root mean square of 2.72. On their own k-mesh, these sums have 1.00 states per eV and atom at the Fermi level.", "The resistivity times λ is 6.56 × 10⁻¹⁶ Ω m² along b, 41.1 at 2° from [101] and 50.3 at 2° from [10−1], with a harmonic mean of 15.3."]}, "run_times": {"this_property": ["r²SCAN single point with band energies, 6 runs (18 atoms, 320 k-points, spin-polarised): from 55 s (bands at 78 k-points) to 2.1 min (bands at 320 k-points) on 16 vCPUs, summing to 8.6 min.", "BoltzTraP2, band interpolation and Boltzmann transport, 3 runs (18 atoms, 36 bands): from 8 s (78 irreducible k-points) to 9 s (528 irreducible k-points) on 4 vCPUs (AMD EPYC), summing to 26 s.", "Together these used 2.3 vCPU-hours."]}}